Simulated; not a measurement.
{"title": "A matched pair for the selective deposition of HfO₂: Hf(NMe₂)₄, with SiMe₃(NMe₂) as the inhibitor, on W(110) and on La₂O₃", "precursor": "Hf(NMe₂)₄ [tetrakis(dimethylamido)hafnium]", "inhibitor": "SiMe₃(NMe₂) [(dimethylamino)trimethylsilane]", "co-reactant": "H₂O [water]", "series": ["Selective deposition: Hf(NMe₂)₄ [tetrakis(dimethylamido)hafnium], after SiMe₃(NMe₂) [(dimethylamino)trimethylsilane], on two surfaces. The first is bare W(110), and the second is each member in turn"], "method": "Plane-wave PAW DFT, on periodic slabs. Learned potentials quenched any glass and proposed the poses and paths, and r²SCAN+rVV10 refined the lowest, so it gives the structures, bond lengths and charges. The other functionals' energies are single points on those structures, with hybrids only where the slab has a gap. A lower pose or path may exist, and only a few sorts of first reaction were searched. On a layer those were up to three sorts at what is left of the surface, and one attack on the inhibitor.", "known_errors": "Such calculations failed our test of whether they predict a measured selectivity. A kinetic rule, which we fixed beforehand, turned their energies into a call of growth on one surface, on the other, or with no selectivity. It was right for 22 of 50 published cases (44%), where always saying “no selectivity” is right for 25. Of the 25 selective cases it got 6 and had 3 backwards, and it called 9 of the other 25 selective. Where all the functionals agreed it was right for 19 of 38. On 24 further cases it got 11, as does that same guess. This tests the slabs, the energies and that rule together, and says nothing of any one energy's accuracy. The simpler comparisons of rates that are given here weren't tested themselves, and neither they nor the methods' agreement should be read as a forecast of whether or where a film grows. Each surface is one small, ideal patch, which is taken to stay as it is. A rate is that of the most reactive site that was found, however scarce, so a face with few such sites can seem as reactive as one with many. Steps, grain boundaries, dirt, later reactions, the precursor's decomposition in the gas and the growth of nuclei are left out, so a ratio of first steps' rates isn't a film's selectivity. This method's transition states missed our check against measurements: r²SCAN+rVV10 put 18 of 19, mostly of small molecules on silicon and metals, lower against the gas than experiments do, and was off by 0.38 eV on average (76% of their mean size, or 3.7 decades in a rate at 250 °C), and rev-vdW-DF2 by 0.30 eV (59%). A second check judged r²SCAN+rVV10's mean errors by pass marks that we fixed beforehand. Its measurements are mostly of small molecules, and its desorptions mostly of weakly bound ones, near 200 K. The 55 free-energy barriers to desorption from metals were 22% off, mostly too high, which passes, but is no better than guessing one value for all (rev-vdW-DF2 was 30% off, mostly too low, and misses). Without Au and Ag r²SCAN+rVV10's error is 32%, which would miss. The 31 on bare oxides and graphite were 18% off, which passes (rev-vdW-DF2 was 29% off, and misses). The 20 prefactors of desorption were 1.5 decades off, mostly too high, which only just passes, but is no better than guessing one value for all. The 16 free-energy barriers to a first reaction on metals were 26% off, mostly too low, which misses (rev-vdW-DF2 was 26% off, mostly too low, and misses). The 14 free-energy barriers to a layer's decomposition on metals were 51% off, mostly too high, which misses, and is no better than guessing one value for all (rev-vdW-DF2 was 50% off, and misses). The worst was four times too high, in a perfect layer that left its fragments no free site, and 3 more layers gave no value. The 10 chances that a precursor reacts at a collision were 4.2 decades off, too high in 8, which misses, and is no better than guessing one value for all (rev-vdW-DF2 was 4.0 decades off, too high in 8, and misses). About half of those references are our estimates from the dose that saturates a face, whereas the calculation is for its best site. The 12 chances that H₂ or CH₄ reacts at a collision with a metal were 1.6 decades off, too high in 12, which passes (rev-vdW-DF2 was 1.0 decades off, too high in 10, and passes). The 43 full layers' densities were 27% off, which misses. On metals the outcome was right for 42 of 43 molecules that react on heating, and 18 of 27 that leave whole, which misses. Another 5 of its slowest cases hadn't ended. No rate was checked for a precursor of Mo, Ru or Hf, on a native oxide, or for any precursor on a layer. The La₂O₃ slab isn't in its lowest form. The values here count from the slab as it was prepared, unless they say otherwise. We didn't test whether a state has taken a lower form.", "definitions": "Energies are electronic ones, in eV, with no zero-point term. A binding energy, a top and a reaction energy count from the surface and the molecule apart, and are negative where they lie lower. A reaction's top is its highest saddle, or what stands in for one, and its products may lie higher still. Its barrier is that top above the whole molecule's bound state, as it's given. No barrier was searched between that state and the gas or a path's start, so the desorption barrier is taken as the binding's size. A reaction's values are those of the site where its path was followed, and its product may lie lower at another. A table of the fastest reaction's rates takes each method's own fastest at each temperature. But on a layer each reaction's way in from the gas was followed too, and gives the top where it's the harder step. A layer's loss counts from the intact layer, with any co-reactant apart. It's that of one of the better-held molecules, so a weaker one may go sooner, and the last ones later. A method that has no value for it is given r²SCAN+rVV10's in the fates. Those and the uptakes are a freshly dosed layer's, before any co-reactant. A star marks what is bound to the surface, and ·H a molecule or ligand that has taken up a hydrogen.", "rates": {"about": "Rates are by transition-state theory, from each named method's energies on r²SCAN+rVV10's structures, with a value for each temperature. The spread is the range of the methods' logarithms. rev-vdW-DF2 and optB88-vdW are close kin, so their agreement shows little. Gases are ideal, with their translation, rigid rotation, symmetry number and spin. Calculated vibrations are r²SCAN+rVV10's harmonic ones, of the whole molecule and of the surface's light atoms that it engages. A small imaginary one counts as real, and any under 50 cm⁻¹ is raised to that. Estimated vibrations come from a rule of ours, which turns a gas's rigid motions into soft vibrations and is fitted to calculated ones, so their prefactors are only typical ones. On 919 calculated states, most of them outside that fit, it misses the free energy's thermal part by 12% on average (about 13-fold in a rate at 280 °C), and by far more with bulky ligands, so it's shifted to match a like calculated state where there is one. For a bulky precursor that is bonded or reacting on an insulator's layer, that shift instead comes from fits of ours to how tightly its structure is held, made on about 4,000 calculated states. With each face left out in turn, they miss those states' thermal part by 5% on average (about threefold in a rate at 250 °C). They're less sure in the most crowded states, and at a top that is no saddle. On a conductor's layer the same fits are used, and are less sure, since they were made on insulators. They're corrected there by half of their mean miss on the clean face, for that precursor or else for others. Every site is taken to cover 0.2 nm², to match the calculated one, to ignore its neighbours and to trap each molecule that strikes it while it's empty. Desorption follows from that by detailed balance. “At once” marks a constant over kT/h, about 10¹³ s⁻¹, where this theory fails and no spread is given. A reaction's rate is how fast an unreacted site is converted for good, if that were its only reaction. A product can fall back until its by-product leaves, or until a further step uses it up, which is assumed to take a second. Only the time that a site spends unreacted is counted, so a rate can exceed that step's. A layer's group that leaves as a molecule counts as lost only once it's in the gas. An H atom that splits off an arriving molecule on a metal is assumed not to return. The rate includes the wait for a molecule, so it can't exceed the collisions, and methods that all reach that limit may still differ on the barrier. Tunnelling, other conformers and a weakly bound molecule's free gliding are left out, so the spread isn't the whole error. These are single steps on an ideal face, and not rates of growth.", "celsius": [150, 250, 350], "pressures_Pa": {"precursor": 10, "inhibitor": 100, "co-reactant": 100}}, "surfaces": {"W(110)": {"is": "bare W(110)", "work_function_eV": {"r²SCAN+rVV10": 4.99}}, "La₂O₃": {"is": "hydroxylated hexagonal La₂O₃(0001), with 10.0 OH per nm²", "note": "The ending has many forms. This is the lowest that a search found in this cell, and an adsorbate may bring about a lower one.", "slab's_band_edges_from_the_vacuum_eV": {"r²SCAN+rVV10": {"highest_filled": -4.61, "lowest_empty": -0.85}, "HSE06-D3(BJ)": {"highest_filled": -5.22, "lowest_empty": -0.83}}}}, "precursor_on_the_clean_surfaces": {"W(110)": {"cell": "1.13 nm², 64 atoms before the gas, 3×3 k-points and 510 eV", "whole_molecule": {"held_by": "3 bonds between its Hf and the face's W and 3 bonds between its N and the face's W", "shortest_distances_Å": {"its Hf to the face's W": 2.97, "its N to the face's W": 2.3}, "its_most_stretched_bond": "Hf–N, by 7%", "bader_charge_of_the_bound_molecule_e": -0.37, "binding_energy_eV": {"r²SCAN+rVV10": -4.02, "rev-vdW-DF2": -3.41, "optB88-vdW": -3.36, "spread": "0.66 eV (16%)"}, "vibrations": "calculated", "desorption": {"log10_prefactor_per_second_at_250_C": 23.8, "log10_rate_constant_per_second": {"r²SCAN+rVV10": [-23.7, -14.6, -8.5], "rev-vdW-DF2": [-16.6, -8.8, -3.6], "optB88-vdW": [-15.9, -8.3, -3.2], "spread": [7.8, 6.3, 5.3]}}}, "fastest_reaction_by_r²SCAN+rVV10_at_250_C": {"equation": "Hf(NMe₂)₄ → C₈H₂₃HfN₄* + H*, by C–H scission", "sort": "scission of one of its C–H bonds", "lengths_at_its_top_Å": {"C–H, parting": 1.48}, "bader_charge_of_the_gas's_atoms_at_its_end_e": -1.24, "vibrations": "calculated", "log10_prefactor_per_second_at_250_C": 13.2}, "other_reactions": [{"equation": "Hf(NMe₂)₄ → Hf(NMe₂)₃* + NMe₂*", "doubts": ["Some of these results are doubtful; see the notes after them."], "notes_on_the_results": {"doubts": ["At 250 °C its product mostly falls back.", "One of its bonds parts where no saddle was located, so its saddle is that of another stage."]}}]}, "La₂O₃": {"cell": "1.20 nm², 108 atoms before the gas, 1×1 k-points and 540 eV", "doubts": ["Some of these results are doubtful; see the notes after them."], "whole_molecule": {"held_by": "2 bonds between its Hf and the face's O, 2 bonds between its N and the face's La and 1 hydrogen bond between its N and the face's H", "shortest_distances_Å": {"its Hf to the face's O": 2.21, "its N to the face's La": 2.83, "its N to the face's H": 1.92}, "its_most_stretched_bond": "Hf–N, by 11%", "bader_charge_of_the_bound_molecule_e": -0.08, "binding_energy_eV": {"r²SCAN+rVV10": -2.03, "rev-vdW-DF2": -1.44, "optB88-vdW": -1.82, "HSE06-D3(BJ)": -2.25, "ωB97M-V": -2.15, "spread": "0.81 eV (40%)"}, "vibrations": "calculated"}, "fastest_reaction_by_r²SCAN+rVV10_at_250_C": {"equation": "O–H* + Hf(NMe₂)₄ → O–Hf(NMe₂)₃* + HNMe₂", "sort": "exchange of its NMe₂ with the face's O–H", "lengths_at_its_top_Å": {"O–H, parting": 1.14, "H–N, forming": 1.38, "Hf–O, forming": 2.18}, "vibrations": "calculated", "log10_prefactor_per_second_at_250_C": 12.9, "notes_on_the_results": {"doubts": ["A path with a saddle 0.21 eV lower was passed over, for its poorer product or its other stages."]}}, "other_reactions": [{"equation": "Hf(NMe₂)₄ → Hf(NMe₂)₃* + NMe₂*", "doubts": ["Some of these results are doubtful; see the notes after them."], "r²SCAN+rVV10": {"reaction_energy_eV": -1.78}, "notes_on_the_results": {"doubts": ["At 250 °C its product mostly falls back.", "Another proposed path, which might be lower, came to nothing in DFT.", "A path with a saddle 0.29 eV lower was passed over, for its poorer product or its other stages.", "Its reaction energy is that of a lower form of the product, to which no way was calculated."]}}], "notes_on_the_results": {"doubts": ["The face has rearranged under the bound molecule, in that 1 of its La–O bonds parted. The binding includes that, and no barrier to it was searched for."]}}}, "inhibitor_on_the_clean_surfaces": {"W(110)": {"cell": "1.13 nm², 64 atoms before the gas, 3×3 k-points and 510 eV", "whole_molecule": {"held_by": "1 bond between its N and the face's W", "shortest_distances_Å": {"its N to the face's W": 2.41}, "its_most_stretched_bond": "Si–N, by 6%", "bader_charge_of_the_bound_molecule_e": -0.08, "binding_energy_eV": {"r²SCAN+rVV10": -1.38, "rev-vdW-DF2": -1.11, "optB88-vdW": -1.14, "spread": "0.27 eV (20%)"}, "vibrations": "calculated", "desorption": {"log10_prefactor_per_second_at_250_C": 19.1, "log10_rate_constant_per_second": {"r²SCAN+rVV10": [3.1, 6.2, 8.3], "rev-vdW-DF2": [6.4, 8.8, 10.5], "optB88-vdW": [6.1, 8.6, 10.2], "spread": [3.3, 2.6, 2.2]}}}, "fastest_reaction_by_r²SCAN+rVV10_at_250_C": {"equation": "SiMe₃(NMe₂) → C₅H₁₄NSi* + H*, by C–H scission", "doubts": ["Some of these results are doubtful; see the notes after them."], "sort": "scission of one of its C–H bonds", "lengths_at_its_top_Å": {"C–H, parting": 1.39}, "bader_charge_of_the_gas's_atoms_at_its_end_e": -1.13, "barrier_eV": {"r²SCAN+rVV10": 0.32, "rev-vdW-DF2": 0.34, "optB88-vdW": 0.43, "spread": "0.11 eV (34%)"}, "vibrations": "calculated", "log10_prefactor_per_second_at_250_C": 12.1, "notes_on_the_results": {"doubts": ["Its reaction energy is that of a lower form of the product, to which no way was calculated."]}}, "log10_rate_of_the_fastest_reaction_per_site_per_second": {"r²SCAN+rVV10": [5.4, 5.3, 5.3], "rev-vdW-DF2": [5.4, 5.3, 4.8], "optB88-vdW": [5.4, 5.2, 4.4], "spread": [0.0, 0.1, 0.9]}, "other_reactions": [{"equation": "SiMe₃(NMe₂) → SiMe₃* + NMe₂*", "doubts": ["Some of these results are doubtful; see the notes after them."], "notes_on_the_results": {"doubts": ["No path was found.", "On its path the molecule comes near its periodic image, so the values include that contact."]}}]}, "La₂O₃": {"cell": "1.20 nm², 108 atoms before the gas, 1×1 k-points and 540 eV", "whole_molecule": {"held_by": "1 hydrogen bond between its N and the face's H", "shortest_distances_Å": {"its N to the face's H": 1.91}, "bader_charge_of_the_bound_molecule_e": 0.01, "binding_energy_eV": {"r²SCAN+rVV10": -0.79, "rev-vdW-DF2": -0.67, "optB88-vdW": -0.88, "HSE06-D3(BJ)": -0.97, "ωB97M-V": -0.79, "spread": "0.30 eV (38%)"}, "vibrations": "calculated", "desorption": {"log10_prefactor_per_second_at_250_C": 18.0, "log10_rate_constant_per_second": {"r²SCAN+rVV10": [9.9, 11.5, 12.5], "rev-vdW-DF2": [11.3, 12.6, "at once"], "optB88-vdW": [8.8, 10.6, 11.7], "HSE06-D3(BJ)": [7.8, 9.7, 11.1], "ωB97M-V": [9.9, 11.5, 12.5], "spread": [3.5, 2.9, null]}}}, "fastest_reaction_by_r²SCAN+rVV10_at_250_C": {"equation": "O–H* + SiMe₃(NMe₂) → O–SiMe₃* + HNMe₂", "sort": "exchange of its NMe₂ with the face's O–H", "lengths_at_its_top_Å": {"O–H, parting": 1.03, "H–N, forming": 1.59, "Si–O, forming": 1.78}, "barrier_eV": {"r²SCAN+rVV10": 1.01, "rev-vdW-DF2": 1.07, "optB88-vdW": 1.1, "HSE06-D3(BJ)": 1.02, "ωB97M-V": 1.09, "spread": "0.09 eV (9%)"}, "top_eV": {"r²SCAN+rVV10": 0.22, "rev-vdW-DF2": 0.4, "optB88-vdW": 0.22, "HSE06-D3(BJ)": 0.05, "ωB97M-V": 0.3, "spread": "0.35 eV (159%)"}, "reaction_energy_with_the_by_product_in_the_gas_eV": {"r²SCAN+rVV10": -1.12, "rev-vdW-DF2": -0.99, "optB88-vdW": -1.14, "HSE06-D3(BJ)": -1.31, "ωB97M-V": -1.13, "spread": "0.32 eV (29%)"}, "desorption_barrier_of_the_by_product_eV": {"r²SCAN+rVV10": 0.67, "rev-vdW-DF2": 0.62, "optB88-vdW": 0.73, "HSE06-D3(BJ)": 0.73, "ωB97M-V": 0.65, "spread": "0.11 eV (16%)"}, "vibrations": "calculated", "log10_prefactor_per_second_at_250_C": 10.7}, "log10_rate_of_the_fastest_reaction_per_site_per_second": {"r²SCAN+rVV10": [-5.2, -4.6, -4.2], "rev-vdW-DF2": [-7.3, -6.3, -5.7], "optB88-vdW": [-5.1, -4.6, -4.2], "HSE06-D3(BJ)": [-3.1, -2.9, -2.8], "ωB97M-V": [-6.1, -5.4, -4.9], "spread": [4.2, 3.4, 2.9]}, "other_reactions": [{"equation": "SiMe₃(NMe₂) → SiMe₃* + NMe₂*, with further changes of bonds", "r²SCAN+rVV10": {"top_eV": 0.25, "reaction_energy_eV": -1.72}, "notes_on_the_results": {"doubts": ["Bonds other than its own changed too, and the energies include that."]}}]}}, "inhibitor_layers": {"W(110)": {"form": "a layer of SiC₅H₁₄N from SiMe₃(NMe₂), held by C–W and N–W bonds (SiMe₃(NMe₂) → SiC₅H₁₄N* + ½ H₂)", "molecules_in_the_cell": 3, "molecules_per_nm2": 2.0, "height_Å": 5.4, "bonds_to_the_face": {"Si–W": {"for_each_molecule": 0.3, "mean_Å": 3.18}, "C–W": {"for_each_molecule": 2.3, "mean_Å": 2.36}, "N–W": {"for_each_molecule": 1.0, "mean_Å": 2.4}}, "share_of_the_face_hidden_from_above": 0.84, "widest_opening_from_above_Å": 1.4, "widest_opening_with_one_missing_Å": 7.0, "energy_of_adding_the_first_eV": {"r²SCAN+rVV10": -1.63, "rev-vdW-DF2": -1.39, "optB88-vdW": -1.34, "spread": "0.29 eV (18%)"}, "loss_by_heat": {"equation": "C₅H₁₄NSi* → CH₂* + C₄H₁₂NSi*", "doubts": ["Only the scission of one of each molecule's Si–C bonds was searched. Its other bonds may part far sooner.", "Some of these results are doubtful; see the notes after them."], "vibrations": "calculated and estimated", "log10_rate_of_crossing_its_top_per_molecule_per_second": {"r²SCAN+rVV10": [10.7, 11.0, 11.3], "rev-vdW-DF2": [10.5, 10.9, 11.1], "optB88-vdW": [9.7, 10.2, 10.6], "spread": [1.0, 0.8, 0.7]}, "notes_on_the_results": {"doubts": ["By r²SCAN+rVV10 at 250 °C its product mostly falls back, so its rate of crossing is an upper limit on its decomposing by this path.", "In C₅H₁₄NSi* → CH₂* + C₄H₁₂NSi* nothing was followed to the gas. Its products lie where the path ended, which may be far above their lowest places. So the molecule may decompose nearly as fast as it crosses that top."]}}, "loss_by_H₂O": {"equation": "C₅H₁₄NSi* + H₂O → SiMe₃(NMe₂) + OH*", "doubts": ["Some of these results are doubtful; see the notes after them."], "reaction_energy_with_the_by_product_in_the_gas_eV": {"r²SCAN+rVV10": 0.43, "rev-vdW-DF2": 0.32, "optB88-vdW": 0.3, "spread": "0.13 eV (30%)"}, "the_same_with_the_product_settled_to_a_lower_form_which_the_rates_do_not_use_eV": {"r²SCAN+rVV10": 0.1, "rev-vdW-DF2": 0.02, "optB88-vdW": 0.02, "spread": "0.08 eV (80%)"}, "vibrations": "calculated", "log10_rate_per_molecule_per_second": {"r²SCAN+rVV10": [-1.4, -0.8, -0.4], "rev-vdW-DF2": [-1.6, -1.0, -0.5], "optB88-vdW": [-0.6, -0.1, 0.2], "spread": [1.0, 0.9, 0.7]}, "notes_on_the_results": {"doubts": ["The layer is crowded, in that its weakest molecule gains 0.3 eV less than a lone one in r²SCAN+rVV10. Any one molecule's loss can relieve that, so a fast loss may only thin the layer."]}}}, "La₂O₃": {"form": "a layer of SiC₃H₉ from SiMe₃(NMe₂), held by Si–O bonds, in place of some of the face's H (SiMe₃(NMe₂) + H* → SiC₃H₉* + C₂H₇N)", "molecules_in_the_cell": 3, "molecules_per_nm2": 2.5, "height_Å": 3.6, "bonds_to_the_face": {"Si–O": {"for_each_molecule": 1.0, "mean_Å": 1.62}}, "share_of_the_face_hidden_from_above": 0.82, "widest_opening_from_above_Å": 1.1, "widest_opening_with_one_missing_Å": 6.1, "face's_protons_left_in_the_cell": {"O–H": 9}, "energy_of_adding_the_first_eV": {"r²SCAN+rVV10": -1.13, "rev-vdW-DF2": -1.0, "optB88-vdW": -1.15, "HSE06-D3(BJ)": -1.33, "ωB97M-V": -1.15, "spread": "0.33 eV (29%)"}, "notes_on_the_results": {"doubts": ["By r²SCAN+rVV10 this form wouldn't be taken up in 100 s at 100 Pa and then stay for a second, between 100 and 300 °C, so the layer may not form."]}}}, "precursor_on_a_full_layer": {"La₂O₃": "It wasn't calculated, since this layer isn't shown to stay at any of these temperatures, by any of the methods."}, "precursor_on_a_layer_with_one_molecule_missing": {"W(110)": {"note": "These take the layer as given, though r²SCAN+rVV10 doesn't show it to stay at 150 or 250 or 350 °C.", "cell": "1.48 nm², with 126 atoms in the slab and its layer, 2×2 k-points and a cutoff of 510 eV", "not_searched": ["No further reaction was searched, since in the learned potential the precursor reacts freely with the face itself."], "whole_molecule": {"held_by": "bonding of its Hf to the face's W and bonding of its N to the face's W", "shortest_distances_Å": {"its Hf to the face's W": 2.97}, "height_of_its_Hf_above_the_undisturbed_layer's_highest_heavy_atom_Å": -2.2, "bader_charge_of_the_bound_molecule_e": -0.47, "binding_energy_eV": {"r²SCAN+rVV10": -2.35, "rev-vdW-DF2": -1.78, "optB88-vdW": -1.86, "spread": "0.57 eV (24%)"}, "vibrations": "estimated", "desorption": {"log10_prefactor_per_second_at_250_C": 25.2, "log10_rate_constant_per_second": {"r²SCAN+rVV10": [-2.1, 3.1, 6.6], "rev-vdW-DF2": [4.7, 8.7, 11.3], "optB88-vdW": [3.8, 7.9, 10.7], "spread": [6.8, 5.6, 4.7]}}}, "fastest_reaction_by_r²SCAN+rVV10_at_250_C": {"equation": "Hf(NMe₂)₄ → C₈H₂₃HfN₄* + H*, by C–H scission", "doubts": ["Some of these results are doubtful; see the notes after them."], "sort": "scission of one of its C–H bonds", "lengths_at_its_top_Å": {"C–H, parting": 1.37}, "barrier_eV": {"r²SCAN+rVV10": 0.35, "rev-vdW-DF2": 0.31, "optB88-vdW": 0.34, "spread": "0.04 eV (11%)"}, "vibrations": "estimated", "log10_prefactor_per_second_at_250_C": 13.7, "notes_on_the_results": {"doubts": ["Its saddle wasn't followed down to the reactants and the products."]}}, "log10_rate_of_the_fastest_reaction_per_site_per_second": {"r²SCAN+rVV10": [4.1, 4.1, 4.0], "rev-vdW-DF2": [4.1, 4.1, 3.8], "optB88-vdW": [4.1, 4.1, 4.0], "spread": [0.0, 0.0, 0.2]}}, "La₂O₃": "It wasn't calculated, since this layer isn't shown to stay at any of these temperatures, by any of the methods."}, "comparison": {"about": "These are calculated steps on ideal slabs, and no forecast of whether or where a film grows, even where the methods agree. A rule that we built on such steps called 22 of 50 published cases of selective deposition rightly (44%), where always saying “no selectivity” gets 25. What follows comes from the same states as the rates above. The precursor's uptake is how often an empty site gains it for at least a second. Where the bound molecule stays that long, every collision is assumed to count, less any that a calculated saddle before that state turns back. Otherwise it's the collisions times the chance of its likeliest reaction that leaves its central atom there. It has a range where a product can fall back or carry that atom off, or where the whole molecule, if it ignored its neighbours, would fill most sites but leaves within a second, as the further step that uses that state up takes a second or no time. Where r²SCAN+rVV10 has a by-product leave within that second, its calculated exit is the further step, and gives no range. By our own criterion the inhibitor stays where a lone molecule takes the layer's form within 100 s at 100 Pa, and then can't return to the gas within a second. A form that loses an H to a metal, or an acidic one to a bare metallic nitride's N or a metal's adsorbed O (whose hop to the metal is assumed), stays instead unless it's over 0.2 eV uphill in free energy, with that H adsorbed or gone as H₂ at 0.1 Pa, and always where we lack the H's energy. The layer is then taken to be complete, unless heat removes one of its molecules, or takes one over the top of a scission on a metal (other than a β hydrogen's), within a second, which may only thin it, and the precursor then has no rate. Nor has it where a form that wouldn't last crosses such a top, or loses one of two fragments other than H, sooner than it returns to the gas. Otherwise, where no form stays the surface is taken to be clean, though a few molecules may still break there, and where only another form does, whose layer wasn't calculated, the precursor has no rate. A layer is full by our own cut-off on what a further molecule gains, and a missing molecule's site is as it was before the inhibitor came. Further bonds, cross-links and reactions of a molecule's leftover ligands are left out, and only a few sorts of loss were searched. A form that has given off a by-product is assumed not to return, though on a hydroxylated oxide it might, by taking a neighbouring OH's proton.", "the_inhibitor's_fate": {"W(110)": {"note": "These leave out a possible way of decomposing, which wasn't searched.", "r²SCAN+rVV10": ["thins or decomposes", "thins or decomposes", "thins or decomposes"], "rev-vdW-DF2": ["thins or decomposes", "thins or decomposes", "thins or decomposes"], "optB88-vdW": ["thins or decomposes", "thins or decomposes", "thins or decomposes"]}, "La₂O₃": {"r²SCAN+rVV10": ["reacts too slowly to stay", "reacts too slowly to stay", "reacts too slowly to stay"], "rev-vdW-DF2": ["reacts too slowly to stay", "reacts too slowly to stay", "reacts too slowly to stay"], "optB88-vdW": ["reacts too slowly to stay", "reacts too slowly to stay", "reacts too slowly to stay"], "HSE06-D3(BJ)": ["reacts too slowly to stay", "reacts too slowly to stay", "reacts too slowly to stay"], "ωB97M-V": ["reacts too slowly to stay", "reacts too slowly to stay", "reacts too slowly to stay"]}}, "log10_of_the_precursor's_uptake_on_W(110)_over_that_on_La₂O₃": {"without the inhibitor": {"r²SCAN+rVV10": [0.0, 0.0, 0.0], "rev-vdW-DF2": [0.0, 0.1, 1.4], "optB88-vdW": [0.0, 0.0, 0.0], "spread": [0.0, 0.1, 1.4]}}, "at_250_C": {"the inhibitor": "By r²SCAN+rVV10, on W(110) the inhibitor thins or decomposes, and on La₂O₃ it reacts too slowly to stay. On W(110) heat breaks up a better-held molecule of the layer in very roughly 10^-11 s (C₅H₁₄NSi* → CH₂* + C₄H₁₂NSi*, -0.3 eV), though its fragments may rejoin. What that leaves can differ from the calculated gap. On W(110) H₂O removes a better-held molecule of the layer in about 10^1 s (C₅H₁₄NSi* + H₂O → SiMe₃(NMe₂) + OH*, +0.4 eV), which may only thin it, as it's crowded. What that leaves can differ from the calculated gap. On La₂O₃ the inhibitor would react in about 10^4.6 s, so a longer dose or a slightly lower barrier would leave some of it.", "without the inhibitor": "By r²SCAN+rVV10, on W(110) the precursor binds by 4.0 eV and stays, and is assumed to be taken up at every collision, which is an upper limit, as any barrier on its way in is left out. On La₂O₃ the precursor is taken up by reacting (O–H* + Hf(NMe₂)₄ → O–Hf(NMe₂)₃* + HNMe₂), at about 10^4 s⁻¹. Its calculated uptake is within tenfold on the two by all 3 methods. It's over 1 s⁻¹ on both by all 3 methods."}}, "run_times": {"about": "Measured hours of all the calculations that this pair draws on, most of which other records share. A card is a GPU.", "programs": ["dft", "dft", "PET-MAD-S 1.6.0", "simple-dftd3 1.7"], "r²SCAN+rVV10": {"core_hours": 1859.05}, "rev-vdW-DF2": {"core_hours": 116.08}, "optB88-vdW": {"core_hours": 123.78}, "HSE06-D3(BJ)": {"core_hours": 66.1, "card_hours": 0.01}, "ωB97M-V": {"core_hours": 211.15, "card_hours": 0.03}, "searches, and other runs": {"core_hours": 442.77, "card_hours": 0.28}}}